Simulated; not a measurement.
{"formula": "Sr8CuIn2", "space_group": "C2/m", "property": "orbital make-up of the electronic states", "method": {"name": "r²SCAN, with Löwdin's projections of the states", "program": "our DFT code", "known_error": "In our tests on 61 crystals, our DFT code and VASP agreed within 0.05 eV on a centre and 1 point on a share nine times in ten, but another choice of orbitals often changes a share by 10 to 60% of itself, and typically moves a centre by 0.1 eV, or by 0.3 for an early metal's d and 0.7 for a metal's p."}, "notes": ["Our DFT code projects the states on free atoms' orbitals, made orthogonal by Löwdin's method, and our own script averages over energy, so counts and shares are approximate.", "A shell's centre is the mean energy of the middle 80% of its filled states, over all its element's atoms, and its marks are the means around their 10% and 90% points. Its count includes its share of the bonds, so a formally empty shell has one too.", "Energies are from the Fermi level, and states are counted down to −12 eV, or −17 for In 5s and In 5p. A shell may have gaps between its marks, so its centre is a mean and needn't be a level. Weight in a distant band can pull a mark far out, and the centre too.", "Densities of states are of both spins, and are converged to about 5%, except beside narrow peaks and in dips. Those at the Fermi level are averaged over about 0.1 eV, so beside a steep edge they take in its tail.", "The rest of the states lies in shells that aren't named, such as most elements' outer s, or in no orbital, as between the atoms. Most metals' empty p shells aren't projected on, so their neighbours' counts and shares take in part of that weight.", "The empty d shell of Sr is projected on for the shares, and not for the counts.", "The d shell of Sr is wide enough to take in part of the neighbours' states, so its weight at the Fermi level can be too high.", "These states are calculated without spin–orbit coupling, which would split In 5p."], "structure": {"cell": {"a": 20.446, "b": 5.734, "c": 7.895, "beta": 107.83}, "sites": [["Sr", "4i", 0.0954, 0, 0.4368], ["Sr", "4i", 0.1591, 0, 0.9584], ["Sr", "4i", 0.2916, 0, 0.6949], ["Sr", "4i", 0.4722, 0, 0.2071], ["Cu", "2a", 0, 0, 0], ["In", "4i", 0.3178, 0, 0.2915]], "relaxed_in": "r²SCAN", "starting_structure": "a calculated one from the Alexandria database"}, "values": {"filled_shells": {"Cu 3d": {"electrons_per_atom": 9.9, "centre_eV": -2.44, "lower_mark_eV": -2.5, "upper_mark_eV": -2.4}, "In 5s": {"electrons_per_atom": 1.7, "centre_eV": -5.01, "lower_mark_eV": -5.4, "upper_mark_eV": -2.9}, "In 5p": {"electrons_per_atom": 3.8, "centre_eV": -0.87, "lower_mark_eV": -1.9, "upper_mark_eV": -0.2}}, "states_at_the_fermi_level_per_eV_per_atom": 0.57, "mean_states_per_eV_per_atom_in_ranges_from_the_fermi_level": {"−1.5 to 0 eV": 0.71, "−0.3 to 0 eV": 0.94, "0 to 0.3 eV": 0.34, "0 to 1.5 eV": 0.86}, "shares_at_the_fermi_level_percent": {"Sr 4d": 62, "In 5p": 20, "the rest": 17}, "states_at_the_fermi_level_per_eV_per_atom_of_its_element": {"Sr 4d": 0.49, "Cu 3d": 0.026, "In 5s": 0.011, "In 5p": 0.62}}, "ground_state": {"method": "r²SCAN", "program": "our DFT code", "energy_above_hull_meV_per_atom": null, "magnetic_order": "antiferromagnetic"}, "notes_on_the_results": {"notes": ["Within 1.5 eV of the Fermi level the density of states, per eV and atom and averaged over about 0.1 eV, is highest (1.43) at +1.40 eV. Within 1.5 eV of the Fermi level it is lowest (0.28) at +0.15 eV.", "The remaining notes are on the crystal's structure and ground state.", "The spin density's absolute value adds up to 2.13 μB per formula unit, and the moments within atomic spheres, without their signs, to 0.26. Before it's relaxed, this state lies 6.1 meV per atom below the one without spin. Another pattern of the spins is too close in energy to rank, so the pattern is in doubt, and with it the bands near the Fermi level. DFT often gives a metal weak moments that the real one lacks, so this one's may not be real.", "The energy above the hull has no value, since the competing phases weren't searched for spins that no one atom holds, which could lower them too."]}, "run_times": {"this_property": ["Our DFT code, r²SCAN single point with density of states, 3 runs (11 atoms, 245 k-points, 1,296-point k-mesh for the density of states, spin-polarised): 19 to 36 min each on 16 vCPUs (Intel Xeon), summing to 86 min.", "Of these, the runs added for the analysis of the shells (methods run: r²SCAN) used 18 vCPU-hours.", "Of these, the runs added for the analysis of the Fermi level (methods run: r²SCAN) used 5.0 vCPU-hours.", "A calculation may also rest on runs that weren't added for it."]}}